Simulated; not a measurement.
{"formula": "Ba3BiN", "space_group": "P6_3/mmc", "property": "spin–orbit splittings at the band edges", "method": {"name": "r²SCAN with spin–orbit coupling", "program": "dft", "known_error": "In our tests on 11 semiconductors with no atom heavier than tellurium, r²SCAN's split-off energies were typically 5% under the measured ones (in Carrier and Wei, arXiv:cond-mat/0403409), while its gaps are usually too narrow, and its spin splittings have had only one test against measurement (Sakano et al., arXiv:1205.3005)."}, "notes": ["The bands, and so the gap, were made self-consistent with spin–orbit coupling, with no atom moved.", "The crystal has an inversion, which with time reversal keeps every level twofold, so no band's spins are split.", "The remaining notes are on the crystal's structure and ground state.", "Without spin–orbit coupling, the gap in r²SCAN+rVV10 of a compound of Pb, Bi or Po can be far wider than the real one, as it is in PbTe and Bi₂Te₃.", "With spin–orbit coupling a gap in r²SCAN+rVV10 is usually too narrow, so it needn't be nearer the real one than the gap without."], "caution": "The crystal's structure or ground state is in some doubt; see the notes after the results.", "values": {"r²SCAN_gap_without_the_coupling_eV": 1.08, "r²SCAN_gap_with_the_coupling_eV": 0.76, "valence_top_at": "Γ", "conduction_bottom_at": "Γ", "valence_spin_splitting_meV": 0, "valence_spin_splitting_coefficient_α_eV_Å": 0, "conduction_spin_splitting_meV": 0, "conduction_spin_splitting_coefficient_α_eV_Å": 0}, "structure": {"cell": {"a": 7.616, "c": 6.667}, "sites": [["Ba", "6h", 0.8413, 0.6826, 0.25], ["Bi", "2c", "1/3", "2/3", 0.25], ["N", "2a", 0, 0, 0]], "relaxed_in": "r²SCAN+rVV10", "starting_structure": "a calculated one from the Materials Project"}, "ground_state": {"method": "r²SCAN+rVV10", "program": "dft", "energy_above_hull_meV_per_atom": 0, "magnetic_order": "none"}, "notes_on_the_results": {"notes": ["Without the coupling, the valence edge at Γ has three levels within 167 meV. With it, the second pair of levels there lies 21 meV lower than the first, and the third 835 meV lower. The closest fit to one threefold level has a split-off energy of 815 meV. That doesn't count as a value, since without the coupling another level lies 736 meV lower, and the coupling here may be strong enough to mingle the two.", "Without the coupling, the conduction edge isn't a threefold level that lies clear of the other bands, so it gets no split-off energy.", "The remaining notes are on the crystal's structure and ground state.", "Learned potentials relaxed some other structures of this formula and put them higher, and DFT didn't calculate them, so one may still be lower."]}, "run_times": {"this_property": ["r²SCAN single point, 2 runs (10 atoms): 3 s (36 k-points) and 12 s (150 k-points) on 4 vCPUs.", "r²SCAN single point with band energies, 2 runs (10 atoms, 36 k-points): 7 s (bands at 28 k-points) and 7 s (bands at 3 k-points) on 4 vCPUs.", "r²SCAN+SOC single point with band energies (10 atoms, 36 k-points, with a search for the band edges): 41 s on 16 vCPUs (AMD EPYC).", "Together these used 13 vCPU-minutes."]}}